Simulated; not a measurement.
{"formula": "Hf3Al7", "space_group": "C2/m", "property": "orbital make-up of the electronic states", "method": {"name": "r²SCAN, with Löwdin's projections of the states", "program": "our DFT code", "known_error": "In our tests on 61 crystals, our DFT code and VASP agreed within 0.05 eV on a centre and 1 point on a share nine times in ten, but another choice of orbitals often changes a share by 10 to 60% of itself, and typically moves a centre by 0.1 eV, or by 0.3 for an early metal's d and 0.7 for a metal's p."}, "notes": ["Our DFT code projects the states on free atoms' orbitals, made orthogonal by Löwdin's method, and our own script averages over energy, so counts and shares are approximate.", "A shell's centre is the mean energy of the middle 80% of its filled states, over all its element's atoms, and its marks are the means around their 10% and 90% points. Its count includes its share of the bonds, so a formally empty shell has one too.", "Energies are from the Fermi level, and states are counted down to −17 eV. A shell may have gaps between its marks, so its centre is a mean and needn't be a level. Weight in a distant band can pull a mark far out, and the centre too.", "Densities of states are of both spins, and are converged to about 5%, except beside narrow peaks and in dips. Those at the Fermi level are averaged over about 0.1 eV, so beside a steep edge they take in its tail.", "The rest of the states lies in shells that aren't named, such as most elements' outer s, or in no orbital, as between the atoms. Most metals' empty p shells aren't projected on, so their neighbours' counts and shares take in part of that weight.", "These states are calculated without spin–orbit coupling, which would split Hf 5d."], "structure": {"cell": {"a": 15.025, "b": 4.005, "c": 5.814, "beta": 99.62}, "sites": [["Hf", "2a", 0, 0, 0], ["Hf", "4i", 0.1886, 0, 0.5928], ["Al", "2c", 0, 0, 0.5], ["Al", "4i", 0.2056, 0, 0.1003], ["Al", "4i", 0.3955, 0, 0.7113], ["Al", "4i", 0.4029, 0, 0.2035]], "relaxed_in": "r²SCAN", "starting_structure": "a calculated one from the Alexandria database"}, "values": {"filled_shells": {"Hf 5d": {"electrons_per_atom": 3.5, "centre_eV": -2.4, "lower_mark_eV": -5.6, "upper_mark_eV": -0.5}, "Al 3p": {"electrons_per_atom": 2.1, "centre_eV": -3.73, "lower_mark_eV": -7.8, "upper_mark_eV": -1.1}}, "states_at_the_fermi_level_per_eV_per_atom": 0.37, "mean_states_per_eV_per_atom_in_ranges_from_the_fermi_level": {"−1.5 to 0 eV": 0.42, "−0.3 to 0 eV": 0.37, "0 to 0.3 eV": 0.34, "0 to 1.5 eV": 0.4}, "shares_at_the_fermi_level_percent": {"Hf 5d": 56, "Al 3p": 30, "the rest": 14}, "states_at_the_fermi_level_per_eV_per_atom_of_its_element": {"Hf 5d": 0.69, "Al 3p": 0.16}}, "ground_state": {"method": "r²SCAN", "program": "our DFT code", "energy_above_hull_meV_per_atom": 44, "magnetic_order": "none"}, "notes_on_the_results": {"notes": ["Within 1.5 eV of the Fermi level the density of states, per eV and atom and averaged over about 0.1 eV, is highest (0.62) at −1.20 eV. Within 1.5 eV of the Fermi level it is lowest (0.27) at −0.55 eV."]}, "run_times": {"this_property": ["Our DFT code, r²SCAN single point with density of states (10 atoms, 486 k-points, 3,468-point k-mesh for the density of states): 58 s on 16 vCPUs (AMD EPYC)."]}}